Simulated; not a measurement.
{"formula": "Sm2Mn3Sb4S12", "space_group": "P-1", "property": "relaxed structure and ground state", "method": {"name": "revPBE", "program": "our DFT code", "in_general": "The crystal is relaxed with density functional theory in our DFT code, a plane-wave PAW code, using revPBE, a GGA functional, with spin. DFT starts from a learned potential's guess (PET-MAD or PET-OMat) where that lies near the starting structure, and from the starting structure too where the guess goes far. A few collinear magnetic orders are tried wherever a moment survives, and the relaxation keeps the starting symmetry unless such an order lowers it. All this is at 0 K, for perfectly ordered crystals, without zero-point energy, spin–orbit coupling, a Hubbard U or long-range dispersion forces.", "caveats": ["Sm's empty 4f level may really lie below the conduction band, and narrow the gap.", "Holding 4f in the core can leave false steps in formation energy against La and Lu, which keep it in the valence. We haven't measured them in revPBE. A frozen 4f shell overstates the lanthanides' contraction. In our r²SCAN tests against measured cells, insulators' volumes were typically 2% too large with Pr or Nd and 1 to 2% too small with Dy to Tm, against 0.5% too large with Y, La or Lu.", "Our PAW files hold the 4f electrons of Sm in the core, as those of a trivalent ion, so its 4f moments and levels are left out unless a method treats that shell by name."]}, "notes": ["Sm is calculated as trivalent, with its 4f electrons held in the core, so their moment and levels are left out. Its PAW file is pslibrary's, regenerated by Quantum ESPRESSO 7.5's atomic code with an added f projector that was set by agreement with VASP."], "structure": {"cell": {"a": 3.938, "b": 10.348, "c": 12.27, "alpha": 93.75, "beta": 97.86, "gamma": 100.13}, "sites": [["Sm", "2i", 0.1301, 0.3477, 0.8637], ["Mn", "1a", 0, 0, 0], ["Mn", "2i", 0.2618, 0.0042, 0.3869], ["Sb", "2i", 0.2888, 0.7356, 0.8227], ["Sb", "2i", 0.466, 0.6633, 0.4408], ["S", "2i", 0.1079, 0.4748, 0.6548], ["S", "2i", 0.1398, 0.0866, 0.1973], ["S", "2i", 0.169, 0.8647, 0.5388], ["S", "2i", 0.2621, 0.4422, 0.1005], ["S", "2i", 0.4099, 0.82, 0.0244], ["S", "2i", 0.4836, 0.7985, 0.2813]], "relaxed_in": "revPBE", "starting_structure": "a measured one from the Crystallography Open Database", "before_relaxation": {"space_group": "C2/m", "cell": {"a": 19.878, "b": 3.903, "c": 14.875, "beta": 126.63}, "sites": [["Sm", "4i", 0.24, 0, 0.1333], ["Mn", "2a", 0, 0, 0], ["Mn", "4i", 0.1987, 0, 0.3779], ["Sb", "4i", 0.1056, 0, 0.551], ["Sb", "4i", 0.4627, 0, 0.1893], ["S", "4i", 0.0561, 0, 0.1966], ["S", "4i", 0.1702, 0, 0.8946], ["S", "4i", 0.2549, 0, 0.7081], ["S", "4i", 0.348, 0, 0.5503], ["S", "4i", 0.3959, 0, 0.9754], ["S", "4i", 0.4107, 0, 0.346]]}}, "values": {"volume_Å3_per_atom": 23.12, "density_g_per_cm3": 4.57, "formation_energy_eV_per_atom": -0.74, "band_gap_eV": 1.05, "least_direct_gap_eV": 1.22, "magnetic_order_without_4f_moments": "antiferromagnetic", "net_spin_moment_without_4f_moments_μB_per_formula_unit": 0.0, "largest_atomic_spin_moment_without_4f_moments_μB": 4.17}, "measured": ["The calculation began from the structure of COD 4316011 (Zhao et al., Inorganic Chemistry, 2010, doi:10.1021/ic9025206)."], "notes_on_the_results": {"notes": ["Relaxed Sm₂Mn₃Sb₄S₁₂: space group P-1, 21 atoms in the primitive cell, 23.12 Å³ per atom, 4.57 g/cm³", "The crystal began in space group C2/m with 21 atoms in the primitive cell, and lost some of that symmetry.", "Neighbours: Sm has 8 S at 2.90 to 3.04 Å. Mn1 has 6 S (2 at 2.48, 2 at 2.68 and 2 at 2.77 Å) [MnS₆ octahedron, uneven bonds, angles 85 to 95°]. Mn2 has 5 S at 2.43 to 2.75 Å [MnS₅ square pyramid]. Sb1 has 6 S at 2.52 to 3.20 Å [1 more S at 3.81 Å]. Sb2 has 5 S (4 at 2.48 to 2.84 and 1 at 3.19 Å) [1 more S at 3.66 Å]. S1 has 3 Sb (1 at 2.54, 1 at 2.72 and 1 at 3.20 Å) and 1 Sm at 2.95 Å. S2 has 2 Mn at 2.48 and 2.54 Å and 2 Sb at 2.69 and 2.71 Å. S3 has 3 Mn (1 at 2.43, 1 at 2.46 and 1 at 2.57 Å) and 2 Sb at 2.84 and 3.19 Å. S4 has 2 Sb at 2.88 and 2.89 Å and 3 Sm (1 at 2.90, 1 at 2.92 and 1 at 2.95 Å). S5 has 1 Sb at 2.52 Å, 2 Mn at 2.68 and 2.77 Å and 2 Sm at 2.99 and 3.04 Å. S6 has 1 Sb at 2.48 Å, 1 Mn at 2.75 Å and 2 Sm at 2.91 and 2.99 Å. The shortest Mn–Mn distance is 3.15 Å, Sb–Sb 3.80 Å, Mn–Sb 3.81 Å and Sm–Sm 3.94 Å.", "Formation energy: −0.740 eV per atom, from rhombohedral Sm (space group R-3m), α-Mn (space group I-43m, taken as ferrimagnetic, unlike the real metal), rhombohedral Sb (space group R-3m) and orthorhombic S₈ (space group Fddd).", "Holding 4f in the core can leave false steps in formation energy against La and Lu, which keep it in the valence. We haven't measured them in revPBE. A frozen 4f shell overstates the lanthanides' contraction. In our r²SCAN tests against measured cells, insulators' volumes were typically 2% too large with Pr or Nd and 1 to 2% too small with Dy to Tm, against 0.5% too large with Y, La or Lu. Sm's empty 4f level may really lie below the conduction band, and narrow the gap.", "Magnetism: antiferromagnetic, with no net moment. Spins are opposed in all of the Mn2–Mn2 pairs at 3.15 Å and in none at 3.67 Å. The spins form alternating (102) layers, 3.0 Å apart. The moments within atomic spheres, whose radii are about 0.4 of each atom's shortest bond and so grow with it, are Mn1 ±4.17, Mn2 ±4.04 μB. Sm's 4f moment is left out, since its 4f electrons are held in the core.", "This is the lowest state found from 18 collinear starts. On one structure from earlier in the search, far from the final one, rougher runs with fewer k-points give the states these energies in meV per Mn, by the share of pairs that are opposed: this order (half of Mn2–Mn2 at 3.39 Å, all of Mn1–Mn2 at 4.70 Å and all of Mn2–Mn2 at 10.22 Å), −76; half of Mn2–Mn2 at 3.39 Å, all of Mn1–Mn2 at 4.70 Å and none of Mn2–Mn2 at 10.22 Å, −76; half of Mn2–Mn2 at 3.39 Å, none of Mn1–Mn2 at 4.70 Å and none of Mn2–Mn2 at 10.22 Å, −59; all of Mn2–Mn2 at 3.39 Å, half of Mn1–Mn2 at 4.70 Å and all of Mn2–Mn2 at 10.22 Å, −56; parallel, 0. With each relaxed and with the full k-points, this state lies 75 meV per Mn below parallel spins. The list leaves out further states, from −23 up.", "Band gap (revPBE): 1.05 eV, indirect. The least direct gap is 1.22 eV. That is in the zone of the magnetic cell, which is twice as large as the crystal's primitive cell and folds its bands."]}, "run_times": {"this_calculation": ["The learned potential PET-OMat, first guess at the structure, which DFT may not use (21 atoms): 16 s on 4 vCPUs (AMD EPYC).", "Our DFT code, revPBE single point, 6 runs (21 atoms, spin-polarised): from 23 s to 40 s (both of those: 40 k-points, light settings) on 4 vCPUs (AMD EPYC), summing to 3.2 min.", "Our DFT code, revPBE single point, 20 runs (spin-polarised): from 15 s (21 atoms, 81 k-points, light settings) to 94 s (42 atoms, 48 k-points) on 16 vCPUs, summing to 11 min.", "Our DFT code, revPBE relaxation, 2 runs (spin-polarised): 4.2 min (21 atoms, 48 k-points, 8 steps) and 7.9 min (42 atoms, 12 k-points, 16 steps) on 16 vCPUs.", "Our DFT code, revPBE single point with band energies, 3 runs (42 atoms, 48 k-points, spin-polarised): from 2.8 min (bands at 69 k-points) to 3.0 min (bands at 44 k-points) on 16 vCPUs, summing to 8.8 min.", "Together these used 8.8 vCPU-hours."]}}